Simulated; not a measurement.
{"formula": "Na2Sc2NpSe6", "space_group": "C2/m", "property": "Mössbauer parameters", "of": {"nucleus": "237Np"}, "method": {"name": "r²SCAN+rVV10", "program": "dft", "known_error": "In our tests its isomer shifts missed 6 measured ones by 6 mm/s on average, of a range of 92."}, "notes": ["The parameters are for atoms at rest. They are calculated with harder PAW data than usual. Velocities are for the γ ray of 59.54 keV. The coupling is eQVzz, for the ground level's tabulated quadrupole moment Q of +3886 mb (Stone, IAEA, INDC(NDS)-0833, 2021).", "The isomer shift is against NpAl₂, from the density at the nucleus by a straight line that is fitted to the measured shifts of 6 sites. So few sites, of which only one is in a metal, make the known error itself unsure. The one of Np(VI) was missed by 16 mm/s when it was left out of the fit. We haven't compared this nucleus's calculated couplings with measured ones.", "Spin–orbit coupling is left out, which can move the gradients at and beside Np. In our tests it moved some heavy elements' by next to nothing, and Bi's in Bi₂Se₃ by over half.", "The gradients are those of the magnetic state, whose order, uneven filling of the orbitals or slight distortion can give a site a gradient or an asymmetry that the structure's symmetry forbids.", "The remaining notes are on the crystal's structure and ground state.", "A partly filled 5f shell has several states in r²SCAN, and a calculation can end in one that is up to 0.1 eV per atom above the lowest, with another gap and another ranking of the magnetic orders.", "The ground state's moments on neptunium are the spins alone, without the orbital moments that spin–orbit coupling brings. The real moments on neptunium, and their order, may be quite different, or they may vanish.", "r²SCAN puts the filled 5f levels of neptunium too high and the empty ones too low, so the real gap may be much wider than r²SCAN's.", "r²SCAN+rVV10 can choose the wrong magnetic order, or give one to a crystal that really has none."], "values": {"sites": {"Np": {"isomer_shift_mm_per_s": -2, "quadrupole_coupling_mm_per_s": null}}}, "structure": {"cell": {"a": 6.839, "b": 11.917, "c": 7.24, "beta": 108.26}, "sites": [["Na", "4g", 0, 0.1646, 0], ["Sc", "4h", 0, 0.333, 0.5], ["Np", "2c", 0, 0, 0.5], ["Se", "4i", 0.2701, 0, 0.2765], ["Se", "8j", 0.2446, 0.1716, 0.7231]], "relaxed_in": "r²SCAN+rVV10", "starting_structure": "a calculated one from the Alexandria database"}, "ground_state": {"method": "r²SCAN+rVV10", "program": "dft", "energy_above_hull_meV_per_atom": 31, "magnetic_order": "antiferromagnetic"}, "notes_on_the_results": {"notes": ["At Np the calculation gives a quadrupole coupling eQVzz of +19.66 mm/s, from Vzz = +10.0 at 53° to its shortest bond (to Se) and η = 0.23, with Vzz in 10²¹ V/m².", "No quadrupole coupling is given as a value, since the f shell may be partly filled, and this calculation can't be relied on for which of its orbitals are filled.", "No hyperfine field is given, since at Np it usually comes mostly from the 5f electrons' orbital moment, which needs spin–orbit coupling."]}, "run_times": {"this_property": ["r²SCAN+rVV10 single point with electric field gradients (22 atoms, 80 k-points, spin-polarised, 800 eV cutoff): 8.4 min on 16 vCPUs (Intel Xeon)."]}}